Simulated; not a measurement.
{"formula": "Tm4Os7Ge6", "space_group": "Im-3m", "property": "magnetic ground state among collinear orders", "method": {"name": "r²SCAN", "program": "our DFT code", "known_error": "On metals with no moment on V to Ni or in an f shell in our tests, it told rightly whether a magnet has a net moment or is an antiferromagnet in 4 of 7, gave moments to 7 of 18 that have no magnetic order, and made weak magnets' moments several times too large. Its competing phases and elements may have used any of our builds. Put on one zero, their energies agreed within 0.13 meV per atom in nine of ten, but about one magnetic run in fifty ended in another state."}, "notes": ["The moments are spins alone, and a site's is that within a sphere whose radius is about 0.4 of its atom's shortest bond.", "A label such as Os2 counts that element's sites, in the structure's order.", "The values with spin–orbit coupling rest on a further run, with no atom moved and the spins started along c. All the others leave it out. That run, and the one without it on the same k-points, are VASP's in r²SCAN, since our DFT code can't add it with our PAW files that hold 4f electrons in the core. VASP's hold them there too.", "Tm is calculated as trivalent, with its 4f electrons held in the core, so their moment and levels are left out. Its PAW file is pslibrary's, regenerated with an added f projector that was set by agreement with VASP.", "This is the lowest state found from eight collinear starts.", "The ground state's values with spin–orbit coupling are our DFT code's without it, plus the changes that VASP finds in r²SCAN, since our DFT code can't add it with our PAW files that hold 4f electrons in the core.", "r²SCAN can give a metal moments that are too large, or that the real one lacks, and can choose the wrong order."], "caution": "Some of these results are doubtful; see the notes after them.", "structure": {"cell": {"a": 8.27}, "sites": [["Tm", "8c", 0.25, 0.25, 0.25], ["Os", "2a", 0, 0, 0], ["Os", "12d", 0.25, 0, 0.5], ["Ge", "12e", 0.3109, 0, 0]], "relaxed_in": "r²SCAN", "starting_structure": "a calculated one from the Materials Project"}, "values": {"magnetic_order_without_4f_moments": "ferromagnetic", "kind_of_order_is_decided_in_this_method": false, "net_moment_without_4f_moments_μB_per_formula_unit": 0.97, "magnetisation_without_4f_moments_T": 0.04, "site_moments_without_4f_moments_μB": {"Os2": 0.14}, "spin_polarisation_at_fermi_level_percent_without_4f_moments": -18, "with_spin_orbit": {"net_spin_moment_without_4f_moments_μB_per_formula_unit": 0.09}, "without_it_on_the_same_k_points": {"net_spin_moment_without_4f_moments_μB_per_formula_unit": 0.36}}, "ground_state": {"method": "r²SCAN", "program": "our DFT code", "energy_above_hull_meV_per_atom": 8}, "notes_on_the_results": {"notes": ["Its moments are too faint for the states to be ranked, so the kind of order isn't decided.", "The polarisation is averaged over about 0.1 eV, and is negative since it favours the minority spin.", "Its states at the Fermi level have no value with spin–orbit coupling, since the ground state and the further runs with it and without it don't all have the same net moment, which may or may not be the coupling's doing."]}}